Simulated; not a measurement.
{"formula": "Ti6PdGe", "space_group": "Pm-3", "property": "magnetic ground state among collinear orders", "method": {"name": "r²SCAN", "program": "dft", "known_error": "On metals with no moment on V to Ni or in an f shell in our tests, it told rightly whether a magnet has a net moment or is an antiferromagnet in 4 of 7, gave moments to 7 of 18 that have no magnetic order, and made weak magnets' moments several times too large. Its competing phases and elements may have used any of our builds. Put on one zero, their energies agreed within 0.13 meV per atom in nine of ten, but about one magnetic run in fifty ended in another state."}, "notes": ["The moments are spins alone, and a site's is that within a sphere whose radius is about 0.4 of its atom's shortest bond."], "caution": "Some of these results are doubtful; see the notes after them.", "values": {"magnetic_order": "ferromagnetic", "kind_of_order_is_decided_in_this_method": false, "net_moment_μB_per_formula_unit": 0.52, "magnetisation_T": 0.048, "site_moments_μB": {"Ti": 0.06}, "spin_polarisation_at_fermi_level_percent": -14, "list_of_orders": [{"order": "parallel spins", "energy_meV_per_magnetic_atom": 0}, {"order": "no moments", "energy_meV_per_magnetic_atom": 1.0}]}, "structure": {"cell": {"a": 5.038}, "sites": [["Ti", "6f", 0.2462, 0, 0.5], ["Pd", "1a", 0, 0, 0], ["Ge", "1b", 0.5, 0.5, 0.5]], "relaxed_in": "r²SCAN", "starting_structure": "a calculated one from the Alexandria database"}, "ground_state": {"method": "r²SCAN", "program": "dft", "energy_above_hull_meV_per_atom": 21}, "notes_on_the_results": {"notes": ["By their coarse meshes of k-points, the list's energies can be several meV off.", "The polarisation is averaged over about 0.1 eV, and is negative since it favours the minority spin.", "The magnetic order is undecided, since the lowest states are too close to rank with confidence. One of them has no moments, and the values are for another. DFT often gives a metal weak moments that the real one lacks, so this one's may not be real.", "This is the lowest state found from seven collinear starts. The list's distances and energies, per Ti, are from rougher runs with fewer k-points, on the structure relaxed from parallel spins. With the full k-points, and relaxed only where that promised a gain, the best other state lies 0.7 meV per Ti higher."]}}